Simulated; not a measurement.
{"formula": "VCr2", "space_group": "Cmcm", "property": "plasma frequency and Fermi velocity", "method": {"name": "r²SCAN", "program": "The DFT code and BoltzTraP2 26.3.1", "known_error": "In our tests on 28 metals, its plasma frequencies missed the measured ones by 13% in the median and were mostly too high, most of all in the magnets Fe and FeSn, at 1.7 and 2.6 times the measured."}, "notes": ["BoltzTraP2 interpolated the bands from 4320 irreducible k-points. The sums over the Fermi surface are at 300 K, without spin–orbit coupling. The plasma frequency is Drude's, unscreened. All electrons are taken to have one mean free path λ, which isn't calculated. Correlations that make electrons heavier are left out.", "These are the figures of the magnetic order that is given, and can change much with that order.", "The remaining notes are on the crystal's structure and ground state.", "r²SCAN puts the magnetic metals Cr, Fe and Co too low in energy beside many of their compounds, so one that has been made can seem unstable, most of all where that element is among its competing phases.", "r²SCAN can give a metal moments that are too large, or that the real one lacks, and can choose the wrong order."], "structure": {"cell": {"a": 2.95, "b": 12.589, "c": 4.137}, "sites": [["V", "4c", 0, 0.0807, 0.25], ["Cr", "4c", 0, 0.4151, 0.25], ["Cr", "4c", 0, 0.7518, 0.25]], "relaxed_in": "r²SCAN", "starting_structure": "a calculated one from the Alexandria database"}, "values": {"plasma_frequency_eV": 4.6, "rms_fermi_velocity_1e5_m_per_s": 3.94, "resistivity_times_mean_free_path_1e-16_ohm_m2": 10.3, "lowest_plasma_frequency_eV": 3.28, "highest_plasma_frequency_eV": 5.4, "resistivity_times_mean_free_path_along_best_axis_1e-16_ohm_m2": 7.1, "resistivity_times_mean_free_path_along_worst_axis_1e-16_ohm_m2": 22.2}, "ground_state": {"method": "r²SCAN", "program": "dft", "energy_above_hull_meV_per_atom": 27, "magnetic_order": "antiferromagnetic"}, "notes_on_the_results": {"notes": ["The plasma frequency is 5.40 eV along a, 4.87 along c and 3.28 along b, with a root mean square of 4.60. On their own k-mesh, these sums have 0.67 states per eV and atom at the Fermi level.", "The resistivity times λ is 7.10 × 10⁻¹⁶ Ω m² along a, 9.48 along c and 22.2 along b, with a harmonic mean of 10.3."]}, "run_times": {"this_property": ["r²SCAN single point with band energies, 19 runs (12 atoms, 576 k-points, spin-polarised): from 22 s (bands at 98 k-points) to 41 s (bands at 540 k-points) on 16 vCPUs, summing to 10 min.", "BoltzTraP2, band interpolation and Boltzmann transport, 4 runs (12 atoms): from 8 s (20 bands, 98 irreducible k-points) to 22 s (24 bands, 1,584 irreducible k-points) on 4 vCPUs (Intel Xeon), summing to 49 s.", "BoltzTraP2, band interpolation and Boltzmann transport (12 atoms, 24 bands, 4,320 irreducible k-points): 76 s on 32 vCPUs (AMD EPYC).", "Together these used 3.4 vCPU-hours."]}}